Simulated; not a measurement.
{"formula": "La2Ag2Sn", "space_group": "Immm", "property": "relaxed structure and formation energy", "method": {"name": "r²SCAN", "program": "dft", "known_error": "On alloys and other crystals with few anions or none in our tests, it missed measured formation enthalpies by 0.05 eV per atom and volumes by 1.5% on average. Its competing phases and elements may have used any of our builds. Put on one zero, their energies agreed within 0.13 meV per atom in nine of ten, but about one magnetic run in fifty ended in another state."}, "notes": ["A learned potential took the relaxation's first steps, and DFT finished it. No distortion of lower symmetry was looked for, except any that an order of spins or orbitals brings, so the crystal may be unstable against one.", "The values with spin–orbit coupling rest on a further run, with no atom moved. All the others leave it out.", "The hull is built from a list of measured and predicted phases of these elements, in the same method. Most of those were relaxed by a learned potential and then loosely by DFT, which in a few left the potential's cell as it was.", "In our tests the cohesive energies of 22 transition metals missed by 0.4 eV per atom on average, and a compound carries its elements' errors in proportion.", "The states at the Fermi level are averaged over about 0.1 eV.", "The formation energy is relative to double hcp La, fcc Ag and grey Sn.", "Our list of phases has no other structure of this formula, so none was compared.", "r²SCAN puts grey tin, the reference for Sn, about 0.1 eV per atom too far below white tin, the metal (against the real difference in Mehl et al., arXiv:2010.07168). So a metal's formation energy can be about 0.1 eV too high for each Sn atom, as our fit to measured intermetallics also finds, with a wide scatter. That changes its energy above the hull only where elemental Sn is a competing phase."], "values": {"formation_energy_eV_per_atom": -0.488, "energy_above_hull_meV_per_atom": 90, "cohesive_energy_eV_per_atom": 3.86, "band_gap_eV": 0.0, "states_at_fermi_level_per_eV_per_atom": 0.78, "unenhanced_sommerfeld_coefficient_mJ_per_K2_per_mol_of_atoms": 1.84, "density_g_per_cm3": 7.6, "volume_Å3_per_atom": 26.77, "magnetic_order": "none", "formation_energy_with_spin_orbit_eV_per_atom": -0.491, "band_gap_with_spin_orbit_eV": 0.0, "states_at_fermi_level_with_spin_orbit_per_eV_per_atom": 0.78, "dimensions_of_bonding": 3, "is_polar": false, "nearest_neighbours_Å": {"Ag–Ag": 2.76, "Ag–Sn": 2.91, "La–Ag": 3.25}, "neighbours": {"La": "6 Ag (2 at 3.25 and 4 at 3.28 Å), 4 Sn (2 at 3.57 and 2 at 3.67 Å) and 5 La (1 at 3.75 and 4 at 4.00 Å)", "Ag": "1 Ag at 2.76 Å, 2 Sn at 2.91 Å and 6 La (2 at 3.25 and 4 at 3.28 Å)", "Sn": "4 Ag at 2.91 Å and 8 La (4 at 3.57 and 4 at 3.67 Å) [distorted icosahedron]"}, "lowest_mixture_of_other_formulas": [{"formula": "LaAg2", "space_group": "Imma", "share_of_atoms": 0.48, "formation_energy_eV_per_atom": -0.3, "structure_is_from": "the Materials Project"}, {"formula": "La4Sn3", "space_group": "I-43d", "share_of_atoms": 0.28, "formation_energy_eV_per_atom": -0.931, "structure_is_by_analogy": true}, {"formula": "LaAgSn", "space_group": "P6_3mc", "share_of_atoms": 0.24, "formation_energy_eV_per_atom": -0.722, "structure_is_by_analogy": true}], "energy_above_that_mixture_meV_per_atom": 90}, "structure": {"cell": {"a": 4.614, "b": 6.311, "c": 9.191}, "sites": [["La", "4i", 0, 0, 0.296], ["Ag", "4g", 0, 0.2812, 0], ["Sn", "2b", 0, 0.5, 0.5]], "relaxed_in": "r²SCAN", "before_relaxation": {"source": "a calculated one from the Alexandria database", "space_group": "Immm", "cell": {"a": 4.635, "b": 6.462, "c": 9.037}, "sites": [["La", "4i", 0, 0, 0.2941], ["Ag", "4g", 0, 0.2831, 0], ["Sn", "2b", 0, 0.5, 0.5]]}}, "notes_on_the_results": {"notes": ["No lower state came from starting with parallel or opposed spins."]}, "run_times": {"relaxation_and_ground_state": ["The learned potential PET-MAD, first guess at the structure, which DFT may not use (5 atoms): 13 s on 4 vCPUs (AMD EPYC).", "r²SCAN single point, 9 runs: from 9 s (5 atoms, 256 k-points, light settings) to 33 s (10 atoms, 128 k-points, spin-polarised, light settings) on 4 vCPUs (AMD EPYC), summing to 2.3 min.", "r²SCAN single point, 2 runs (10 atoms, 128 k-points, spin-polarised, light settings): 11 to 13 s each on 16 vCPUs (AMD EPYC).", "r²SCAN relaxation (5 atoms, 256 k-points, 5 steps): 15 s on 4 vCPUs (AMD EPYC).", "r²SCAN single point with band energies (5 atoms, 432 k-points, bands at 268 k-points): 20 s on 4 vCPUs (AMD EPYC).", "r²SCAN single point with density of states (5 atoms, 256 k-points, 2,048-point k-mesh for the density of states): 16 s on 4 vCPUs (AMD EPYC).", "r²SCAN+SOC single point with density of states (5 atoms, 256 k-points, 2,048-point k-mesh for the density of states): 26 s on 16 vCPUs (AMD EPYC).", "Together these used 27 vCPU-minutes."]}}